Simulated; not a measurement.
{"formula": "Na3Pt4Ge4", "space_group": "I-43m", "property": "electric field gradients and quadrupole couplings", "method": {"name": "r²SCAN", "program": "dft", "known_error": "These runs use's own PAW data, which differ from the ground state's."}, "notes": ["The gradients are for atoms at rest. Vzz is the tensor's principal value of largest size. A coupling is the size of eQVzz/h, for the isotope's tabulated quadrupole moment Q (Stone, IAEA, INDC(NDS)-0833, 2021).", "Spin–orbit coupling is left out, which can move the gradients at and beside Pt. In our tests it moved some heavy elements' by next to nothing, and Bi's in Bi₂Se₃ by over half.", "We haven't compared a gradient at Pt with measurement, so the known error doesn't cover it."], "caution": "Some of these results are doubtful; see the notes after them.", "structure": {"cell": {"a": 7.635}, "sites": [["Na", "6b", 0, 0.5, 0.5], ["Pt", "8c", 0.1388, 0.1388, 0.1388], ["Ge", "8c", 0.3163, 0.3163, 0.3163]], "relaxed_in": "r²SCAN", "starting_structure": "a calculated one from the Materials Project"}, "values": {"sites": {"Na": {"Vzz_1e21_V_per_m2": -1.92, "asymmetry": 0.0, "isotope": "23Na", "quadrupole_coupling_size_MHz": 4.82, "highest_NQR_line_MHz": 2.41}, "Pt": {"Vzz_1e21_V_per_m2": -7.46, "asymmetry": 0.0, "Vzz_axis": "along ⟨111⟩ (towards a neighbouring Ge)"}, "Ge": {"Vzz_1e21_V_per_m2": -16.1, "asymmetry": 0.0, "isotope": "73Ge", "quadrupole_coupling_size_MHz": 76.4, "highest_NQR_line_MHz": 12.7}}}, "ground_state": {"method": "r²SCAN", "program": "dft", "energy_above_hull_meV_per_atom": 0, "magnetic_order": "none"}, "notes_on_the_results": {"notes": ["Among the atoms of Pt, Vzz lies along 4 different directions.", "By Löwdin's projections in the DFT code, Pt's d orbitals hold 9.03 electrons, and dxy + dx²−y² − (dxz + dyz)/2 − dz² is +0.02, with z along the axis of Vzz. These counts move charge from anions to cations, so they compare only between sites with like neighbours, and to about 0.03 electron. A positive imbalance makes Vzz more positive, but uneven p orbitals, which aren't counted, often outweigh it.", "The gradient at Pt is what is left of large parts that cancel.", "At Na and Ge, a coarser mesh of k-points may change the gradient by up to a quarter, or by 0.04 × 10²¹ V/m² where it is small."]}, "run_times": {"this_property": ["r²SCAN single point with electric field gradients (11 atoms, 10×10×10 k-mesh): 57 s on 4 vCPUs (Intel Xeon).", "r²SCAN single point with electric field gradients on a coarser k-mesh as a check (11 atoms, 8×8×8 k-mesh): 22 s on 4 vCPUs (Intel Xeon).", "r²SCAN single point (11 atoms, 8×8×8 k-mesh): 23 s on 4 vCPUs (AMD EPYC).", "Together these used 6.8 vCPU-minutes."]}}